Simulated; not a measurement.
{"material": "A free film of polar orthorhombic (Pca2₁) HfO2 with (101) faces, 8 layers of cations thick, at its crystal's own lattice, with 3 × (H2O taken up) on each face of the cell, with 1 × (H⁺ taken off on the polarisation's positive face and H⁺ added on its negative one) in the cell", "series": ["A free film of a compound in the phase polar orthorhombic (Pca2₁) with (101) faces, 8 layers of cations thick, at its crystal's own lattice, with 3 × (H2O taken up) on each face of the cell, with 1 × (H⁺ taken off on the polarisation's positive face and H⁺ added on its negative one) in the cell. What changes is the compound.", "A free film of polar orthorhombic (Pca2₁) HfO2 with (101) faces, at its crystal's own lattice, with 3 × (H2O taken up) on each face of the cell, with 1 × (H⁺ taken off on the polarisation's positive face and H⁺ added on its negative one) in the cell. What changes is the thickness.", "A free film of polar orthorhombic (Pca2₁) HfO2 with (101) faces, 8 layers of cations thick, at its crystal's own lattice, with n × (H2O taken up) on each face of the cell, with 1 × (H⁺ taken off on the polarisation's positive face and H⁺ added on its negative one) in the cell. What changes is the number n.", "A free film of polar orthorhombic (Pca2₁) HfO2 with (101) faces, 8 layers of cations thick, at its crystal's own lattice, with 3 × (H2O taken up) on each face of the cell. What changes is what cancels the polarisation's bound charge."], "method": "Plane-wave PAW DFT in VASP 6.6.1, with static nuclei and a 600 eV cutoff, on a neutral periodic film of Hf16O38H12 with 14 Å of vacuum and a dipole correction. It was cut from the crystal's r²SCAN+rVV10 structure (indexed on a cell of 5.225, 5.015 and 5.038 Å at 90.0°, 90.0° and 90.0°), with a face of 5.015 × 7.258 Å at 90.0°. Energies are on a 2×1 k-mesh that is shifted off Γ. Levels are on a 2×2 one with Γ, which can miss a band's edge, and so are HSE06's energies, as differences from r²SCAN+rVV10's. One-shot HSE06 is HSE06's energy and levels on r²SCAN+rVV10's orbitals, without self-consistency. There is no vibrational energy, substrate or electrode. The learned potential PET-MAD, with an electrostatic term of ours, relaxed 1385 arrangements of a face on 1 cut of the crystal, with the inside held, and then 48 whole films. It also relaxed 5 starts made from the forms that like films take at another thickness or strain, in a smaller cell or in a like compound. With steps from PET-MAD, r²SCAN+rVV10 relaxed 5 structures, and this is the lowest that keeps the phase. The others ended +0.00, +0.01, +0.11 and +0.14 eV from it. No larger cell was searched, and no other phase unless this film or a like one fell into it. Every atom was free, with no symmetry. The other functionals' values are single points on that structure and on its crystal's. By our own marks, a film keeps its phase if at most a twentieth of its middle layers' bonds break, as few are new, and as vectors they lie within 0.35 Å of the crystal's on average. A bond that moves by over 1.2 Å counts as broken.", "known_errors": ["We have no measured energy for this sort of ending.", "The crystals' ionisation energies in HSE06, one-shot or self-consistent, against 9 from photoemission on oxides and GaN: 7% off on average (our mark is 10%), and 3 are too large in size; the changes between them are 71% off (mark 50%), and 24 of 27 go the right way. This missed our marks.", "A search with twice the effort, from another seed, found a lower form, by over 0.02 J/m², in 3 of 34 films with an ending or moved ions that keep their phase. The largest gain was 0.09 J/m², or 8% of their mean surface energy.", "The records give the forms so found, but a film with no such start may have missed as much.", "With hydrogen on the faces, the levels depend on which of several nearly tied arrangements is lowest. In 33 of our first 94 watered films with several forms, those within 0.1 eV of each other differed by over 0.5 eV in the vacuum's step, and by up to 1.9 eV, or 30% of an ionisation energy.", "In PBEsol, Quantum ESPRESSO's energies for each area differ from VASP's by 1.1% on average, in 82 of our bare films.", "On average over the 348 of our bare HfO2 films that had both, one-shot HSE06 differs from self-consistent HSE06 by 0.3% in the energy for each area, +0.05 eV (+0.6%) in the ionisation energy and +0.13 eV (+2.5%) in the gap.", "Another code, our DFT code, with its own PAW files, puts the polar, antipolar and tetragonal crystals' r²SCAN+rVV10 energies over the monoclinic's within 2.1 meV per cation of VASP's, and within 3.5%."], "doubts": ["Some of these results are doubtful; see the notes after them."], "thickness_at_the_crystal's_density_nm": 1.45, "r²SCAN+rVV10_phase": "Of the 81 bonds that its middle has as cut, it has broken 0, and it has made 0 new. As vectors they lie 0.06 Å from the crystal's. The coordination there is 6.8. So it keeps its phase.", "energies": {"about": "The film's energy over that of its crystal and the gases, for the area of its two faces, so it's their mean. The cell takes up 6 H2O, as free molecules at 0 K.", "surface_energy_J_per_m2": {"r²SCAN+rVV10": -0.078, "r²SCAN": -0.151, "PBEsol": -0.192, "LDA": -0.441, "one-shot HSE06": -0.066}, "the_compound's_usual_phase": "monoclinic (P2₁/c)", "the_film's_energy_over_that_phase's_crystal_and_the_gases_meV_per_cation": {"r²SCAN+rVV10": 22.6, "r²SCAN": 18.8, "PBEsol": 5.5, "LDA": -76.5, "one-shot HSE06": 53.2}, "its_own_crystal's_part_of_that_meV_per_cation": {"r²SCAN+rVV10": 44.8, "r²SCAN": 61.7, "PBEsol": 60.0, "LDA": 48.6, "one-shot HSE06": 71.9}, "coverage": "8.24 × (H2O taken up) per nm²", "energy_of_the_change_from_the_bare_film_eV": {"for": "the whole cell", "r²SCAN+rVV10": -11.12, "r²SCAN": -10.218, "PBEsol": -9.822, "LDA": -12.025, "one-shot HSE06": -9.073, "methods_agree_on_the_sign": "yes"}}, "r²SCAN+rVV10_stress": {"about": "The film's stress beyond its crystal's, as the mean of its two faces. It's positive where a face would shrink, and x is along the cell's first axis.", "surface_stress_N_per_m": {"xx": -0.51, "yy": 0.4, "xy": -0.56}}, "r²SCAN+rVV10_polarisation": {"the_crystal's_bound_charge_by_formal_charges": "0.91 e on each face of the cell (40 μC/cm²), positive on the bottom", "opposite_charge_of_the_moved_ions_e": 1, "cations'_mean_shift_against_the_anions_along_x_y_and_the_normal_A": {"in_the_crystal": [0.0, -0.199, -0.207], "in_the_film's_middle": [0.002, -0.201, -0.222]}, "about_that_shift": "The film's is the crystal's, plus the mean change in each middle cation's offset from the centre of the 8 anions that are its nearest in the unstrained crystal.", "that_shift_in_the_middle_along_the_crystal's_as_percent_of_it": 104}, "levels_eV": {"the_top's_vacuum_over_the_bottom's": {"r²SCAN+rVV10": -0.99, "r²SCAN": -0.99, "PBEsol": -0.89, "LDA": -0.84}, "about_the_edges": "Against the vacuum beside each face. The film's own edges are its last filled and first empty levels, wherever in the film they lie. The crystal's edges are those of the bulk, placed by the mean potential at the middle layers' cations, so they leave out surface states and confinement.", "the_film's_own_edges": {"r²SCAN+rVV10": {"top": {"ionisation_energy": 5.83, "electron_affinity": 1.01}, "bottom": {"ionisation_energy": 6.83, "electron_affinity": 2.01}, "gap": 4.82}, "one-shot HSE06": {"top": {"ionisation_energy": 6.59, "electron_affinity": 0.9}, "bottom": {"ionisation_energy": 7.59, "electron_affinity": 1.9}, "gap": 5.69}}, "the_crystal's_edges": {"r²SCAN+rVV10": {"top": {"ionisation_energy": 5.87, "electron_affinity": 0.95}, "bottom": {"ionisation_energy": 6.87, "electron_affinity": 1.95}, "gap": 4.91}, "one-shot HSE06": {"top": {"ionisation_energy": 6.62, "electron_affinity": 0.46}, "bottom": {"ionisation_energy": 7.62, "electron_affinity": 1.46}, "gap": 6.15}}, "change_in_the_crystal's_ionisation_energy_from_the_bare_film_as_the_faces'_mean": {"r²SCAN+rVV10": -0.41, "one-shot HSE06": -0.41, "methods_agree_on_the_sign": "yes"}}, "r²SCAN+rVV10_structure": {"about": "Coordinations are Hoppe's effective ones, with their weighted bond lengths. An anion's charge is Bader's, with its hydrogens'. A face's anions are those down to 1.2 Å under its outer layer of cations.", "space_group_within_0.05_A": "P1", "its_cut_leaves_two_like_faces": false, "the_crystal": {"coordination": 6.8, "bond_A": 2.131, "bader_charge_e": 2.66, "anions": ["4 O on 3 cations at 2.10 Å, -1.32 e", "4 O on 4 cations at 2.17 Å, -1.34 e"]}, "layers_of_cations_from_the_top": {"coordination": [6.2, 6.9, 6.8, 6.8, 6.8, 6.8, 7.2, 6.2], "bond_A": [2.111, 2.133, 2.131, 2.132, 2.13, 2.129, 2.153, 2.091], "bader_charge_e": [2.66, 2.67, 2.66, 2.66, 2.66, 2.66, 2.67, 2.66]}, "spacings_between_them_A": [1.777, 1.82, 1.813, 1.806, 1.813, 1.86, 1.696], "their_changes_from_the_crystal's_percent": [-2.0, 0.4, 0.0, -0.4, 0.0, 2.5, -6.5], "each_face's_anions_and_any_foreign_ones_inside": {"top": ["3 O on 3 cations at 2.11 Å, -1.31 e", "1 OH on 1 cation at 2.05 Å, -0.69 e", "2 OH on 2 cations at 2.20 Å, -0.70 e", "1 OH2 on 0 cations, -0.01 e", "1 OH2 on 1 cation at 2.23 Å, +0.01 e"], "bottom": ["2 O on 3 cations at 2.08 Å, -1.32 e", "2 OH on 1 cation at 1.99 Å, -0.67 e", "2 OH on 2 cations at 2.18 Å, -0.69 e", "1 OH on 3 cations at 2.24 Å, -0.67 e"]}, "cell_A": [[5.015, 0.0, 0.0], [0.0, 7.258, 0.0], [0.0, 0.0, 33.2]], "fractional_positions": {"H": "0.0289 0.9326 0.7885; 0.7168 0.7469 0.7512; 0.7957 0.2392 0.7504; 0.9171 0.9654 0.7452; 0.6740 0.5390 0.7329; 0.1338 0.5505 0.6944; 0.1298 0.9738 0.6922; 0.6593 0.7968 0.2625; 0.8179 0.4154 0.2604; 0.7677 0.1068 0.2524; 0.3083 0.7115 0.2157; 0.2779 0.0926 0.2115", "O": "0.8648 0.9490 0.7740; 0.6413 0.6749 0.7290; 0.7506 0.3187 0.7282; 0.9369 0.9725 0.6963; 0.0802 0.6057 0.6692; 0.4739 0.9938 0.6680; 0.5696 0.4818 0.6645; 0.0718 0.2316 0.6410; 0.9255 0.8498 0.6154; 0.4472 0.7382 0.6145; 0.5319 0.2426 0.6112; 0.9302 0.4893 0.5855; 0.5467 0.9892 0.5608; 0.0742 0.1101 0.5596; 0.4632 0.5052 0.5582; 0.0763 0.7487 0.5305; 0.4611 0.2490 0.5066; 0.9298 0.3730 0.5047; 0.5441 0.7618 0.5035; 0.9309 0.0084 0.4762; 0.5477 0.5062 0.4518; 0.0781 0.6318 0.4498; 0.4649 0.0226 0.4491; 0.0867 0.2701 0.4234; 0.4645 0.7665 0.3980; 0.9317 0.8896 0.3955; 0.5535 0.2790 0.3929; 0.9441 0.5238 0.3637; 0.0708 0.1633 0.3445; 0.5307 0.0220 0.3418; 0.4703 0.5434 0.3414; 0.0740 0.7960 0.3114; 0.4072 0.2980 0.2886; 0.5441 0.7914 0.2856; 0.8666 0.4768 0.2851; 0.8661 0.1202 0.2772; 0.3308 0.0022 0.2310; 0.2873 0.5915 0.2280", "Hf": "0.7267 0.2200 0.6705; 0.7123 0.7510 0.6647; 0.2771 0.4712 0.6179; 0.2707 0.0049 0.6102; 0.7366 0.7290 0.5631; 0.7359 0.2646 0.5554; 0.2732 0.9883 0.5084; 0.2717 0.5222 0.5009; 0.7378 0.2480 0.4535; 0.7366 0.7816 0.4471; 0.2743 0.5040 0.3988; 0.2720 0.0432 0.3924; 0.7406 0.7640 0.3459; 0.7226 0.2931 0.3333; 0.2545 0.0360 0.2906; 0.2622 0.5601 0.2864"}}, "notes_on_the_results": {"doubts": ["The bare film that its change counts from is only metastable, 0.27 J/m² over one that has left the phase, in r²SCAN+rVV10.", "Some of its molecules are on no cation, and can turn at little cost, so its levels and the vacuum's step are those of just one of many nearly tied arrangements."]}, "run_times": ["a crystal's r²SCAN+rVV10 relaxation in VASP, with steps from PET-MAD (12 atoms): 430 s on 8 vCPUs (AMD EPYC).", "a search of the faces with the learned potential PET-MAD, 5 runs (48 to 66 atoms): 256 to 1,156 s each on 16 vCPUs (AMD EPYC, Intel Xeon).", "a film's r²SCAN+rVV10 relaxation in VASP, with steps from PET-MAD, 9 runs (48 to 66 atoms): 435 to 1,307 s each on 16 vCPUs (AMD EPYC, Intel Xeon).", "relaxations with the learned potential PET-MAD, 6 runs (48 to 66 atoms): 44 to 105 s each on 8 vCPUs (AMD EPYC, Intel Xeon).", "a film's single points in VASP, in r²SCAN+rVV10, r²SCAN, PBEsol and the LDA, with Bader's charges by critic2, 2 runs (48 to 66 atoms): 699 to 749 s each on 16 vCPUs (AMD EPYC, Intel Xeon).", "a film's one-shot HSE06 single point in VASP, after one in r²SCAN+rVV10, 2 runs (48 to 66 atoms): 461 to 1,125 s each on 16 vCPUs (AMD EPYC, Intel Xeon).", "a crystal's single points in VASP, in r²SCAN+rVV10, r²SCAN, PBEsol and the LDA, with Bader's charges by critic2, 2 runs (12 atoms): 183 to 257 s each on 8 vCPUs (AMD EPYC).", "a crystal's one-shot HSE06 single point in VASP, after one in r²SCAN+rVV10, 3 runs (12 atoms): 124 to 227 s each on 8 vCPUs (AMD EPYC).", "a crystal's r²SCAN+rVV10 relaxation in VASP, with steps from PET-MAD (12 atoms): 473 s on 16 vCPUs (AMD EPYC).", "a crystal's single points in VASP, in r²SCAN+rVV10, r²SCAN, PBEsol and the LDA, with Bader's charges by critic2 (12 atoms): 176 s on 16 vCPUs (AMD EPYC).", "a film's HSE06 single point in VASP, after one in r²SCAN+rVV10 (48 atoms): 3,034 s on 32 vCPUs (Intel Xeon).", "a crystal's HSE06 single point in VASP, after one in r²SCAN+rVV10 (12 atoms): 751 s on 32 vCPUs (AMD EPYC).", "a molecule's r²SCAN+rVV10 relaxation in VASP, and its single points in the other functionals (3 atoms): 457 s on 16 vCPUs (AMD EPYC)."]}